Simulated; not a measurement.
{"formula": "Na3Ca2NpS6", "space_group": "C2/m", "property": "effective masses", "method": {"name": "r²SCAN without spin–orbit coupling or phonons, as the bare bands' conductivity masses, averaged over each edge's carriers at 300 K", "program": "The DFT code and BoltzTraP2 26.3.1"}, "notes": ["A carrier's mass is the harmonic mean over directions.", "The distance to the next band is the least at one k-point, among the states within 0.1 eV of the edge.", "A density-of-states mass is that of one band with both spins which would hold as many carriers.", "The moments are held in their order, which a real crystal may have lost at 300 K. Another order, even of nearly the same energy, can halve or double a heavy mass.", "In reality an actinide's 5f bands are much changed by spin–orbit coupling and by correlation, which are left out, so the figures for any edge that is made of them are only a rough guide.", "Coordinates of k are in the reciprocal axes of the conventional cell.", "The remaining notes are on the crystal's structure and ground state.", "A partly filled 5f shell has several states in r²SCAN, and a calculation can end in one that is up to 0.1 eV per atom above the lowest, with another gap and another ranking of the magnetic orders.", "The ground state's moments on neptunium are the spins alone, without the orbital moments that spin–orbit coupling brings. The real moments on neptunium, and their order, may be quite different, or they may vanish.", "r²SCAN puts the filled 5f levels of neptunium too high and the empty ones too low, so the real gap may be much wider than r²SCAN's.", "r²SCAN can choose the wrong magnetic order, or give one to a crystal that really has none."], "caution": "Some of these results are doubtful; see the notes after them.", "values": {"electron_mass_mₑ": 3.7, "electron_masses_by_direction_mₑ": {"at 15° from [101]": 3.2, "along b": 3.3, "at 15° from [10−1]": 5.4}, "electron_density_of_states_mass_mₑ": 3.7, "effective_density_of_conduction_states_at_300_K_per_cm3": 1.8e+20, "conduction_bottom_at": "zone-boundary point k = (0, 1, 0)", "distance_to_the_next_conduction_band_of_its_spin_eV": 0.06, "distance_to_the_conduction_bottom_of_the_other_spin_eV": 0.89, "hole_mass_mₑ": 5.6, "hole_masses_by_direction_mₑ": {"at 2° from c": 2.9, "along b": 8.4, "at 2° from the normal to the bc plane": 14}, "hole_density_of_states_mass_mₑ": 4.5, "effective_density_of_valence_states_at_300_K_per_cm3": 2.4e+20, "valence_top_at": "near k = (0.69, 0, −0.4)", "distance_to_the_next_valence_band_of_its_spin_eV": 0.11, "distance_to_the_valence_top_of_the_other_spin_eV": 0.58}, "structure": {"cell": {"a": 6.965, "b": 12.014, "c": 6.961, "beta": 109.37}, "sites": [["Na", "2a", 0, 0, 0], ["Na", "4g", 0, 0.3312, 0], ["Ca", "4h", 0, 0.1674, 0.5], ["Np", "2d", 0, 0.5, 0.5], ["S", "4i", 0.2634, 0, 0.7243], ["S", "8j", 0.2344, 0.3438, 0.7305]], "relaxed_in": "r²SCAN", "starting_structure": "a calculated one from the Alexandria database"}, "ground_state": {"method": "r²SCAN", "program": "dft", "energy_above_hull_meV_per_atom": 17, "magnetic_order": "ferromagnetic", "kind_of_order_is_decided_in_this_method": false}, "notes_on_the_results": {"notes": ["HSE06 puts the conduction bottom at zone-boundary point k = (0, 0, 0.5), so the electrons' masses may differ from these.", "The gap of these bands, 0.81 eV, is well under HSE06's, 1.90, so their edges may be other states than the real ones, or have other shapes.", "The remaining notes are on the crystal's structure and ground state.", "The magnetic order is undecided, since the states that were compared may fill their orbitals differently."], "on_the_method": {"known_error": "We have no test on magnets or on bands as narrow as its electrons' and holes', whose masses depend strongly on the functional, and whose real carriers often hop as small polarons."}}, "run_times": {"this_property": ["r²SCAN single point with band energies, 6 runs (12 atoms, 135 k-points, spin-polarised): from 29 s (bands at 1 k-point) to 2.5 min (bands at 299 k-points) on 16 vCPUs, summing to 8.0 min.", "BoltzTraP2, band interpolation and Boltzmann transport (12 atoms, 6 bands, 585 irreducible k-points): 8 s on 4 vCPUs (AMD EPYC).", "Together these used 2.2 vCPU-hours."]}}